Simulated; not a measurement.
{"formula": "Cd2SiAs4", "space_group": "Pnma", "property": "point defect", "of": {"defect": "Se on As's site", "site": ["As", "4c", 0.1049, 0.25, 0.9625]}, "method": {"name": "r²SCAN supercell at one k-point, searched from several starting structures in PBEsol, corrected for its size, and set against HSE06's band edges", "program": "VASP 6.6.1, with our DFT code for the band edges and the permittivity, and pydefect 0.10.1 for the correction"}, "notes": ["Charges from +1 to −1 were calculated, in a supercell of 56 atoms whose images lie 10.4 Å apart. There, at one mean-value k-point, away from Γ, VASP relaxed twelve defect structures with PBEsol, and then, with r²SCAN, the best at each charge that the defect held. A relaxation stops, often at its first step in the second functional, once it is predicted to gain under 4 meV more in the first or 8 meV in the second, and that gain is counted. One that runs out of steps may have up to 50 meV left. The size correction (after Kumagai and Oba) uses a static permittivity of 15.3 to 17.7 by axis. Of three sites it is on the one that is lowest at a charge of +1, by 0.29 and 0.71 eV in PBEsol. Its other charges were started only there, and on another site its levels may differ.", "Only the nearest neighbours are listed, so longer bonds may be left out."], "caution": "Some of these results are doubtful; see the notes after them.", "values": {"host_band_gap_eV": 0.77, "stable_charges": [1, 0], "further_charges_may_be_stable": true, "transition_levels": [{"charges": "+1/0", "above_valence_band_eV": 0.76, "below_conduction_band_eV": 0.02, "kind": "shallow donor"}], "formation_energy_with_fermi_level_at_valence_band_top_eV": {"+1": 0.57, "0": 1.33}, "formation_energy_with_fermi_level_in_mid_gap_eV": 0.96, "growth_for_these_energies": {"favours_the_defect": "most", "chemical_potentials_from_elements_at_0_K_eV": {"Se": -1.08, "As": 0.0}, "in_equilibrium_with": ["the phases into which the crystal would decompose, in its place", "elemental As", "solid CdAs₂ from the Materials Project", "solid CdSe from the Materials Project"]}}, "structure": {"cell": {"a": 7.279, "b": 7.362, "c": 12.652}, "sites": [["Cd", "8d", 0.0986, 0.0158, 0.13], ["Si", "4c", 0.4187, 0.25, 0.9195], ["As", "4c", 0.1049, 0.25, 0.9625], ["As", "4c", 0.1099, 0.25, 0.4264], ["As", "8d", 0.0389, -0.005, 0.673]], "relaxed_in": "r²SCAN", "starting_structure": "a guess, made by putting other elements into another crystal's structure, and relaxing or resizing it with learned potentials"}, "ground_state": {"method": "r²SCAN", "program": "our DFT code", "energy_above_hull_meV_per_atom": 6, "magnetic_order": "none"}, "notes_on_the_results": {"notes": ["Aligned by the mean electrostatic potential, HSE06's valence-band top lies 0.13 eV below r²SCAN's, and its conduction-band bottom 0.14 eV above r²SCAN's, whose gap is 0.50 eV with the supercell's settings. Unless it is said below, a deep level stays put while those edges move, so its depth changes by that edge's shift.", "The level (+1/0) is shallow: no deeper state of its electron was found by a search that began in PBEsol, and a hydrogen-like model with a calculated band mass of 0.32 free-electron masses binds it by roughly 0.016 eV.", "At a charge of +1, it has 1 Si at 2.35 Å and 4 Cd at 2.87 Å, where As had 1 Si at 2.35 Å and 4 Cd at 2.73 Å.", "These energies put the crystal 6 meV per atom above its competing phases of other formulas, which is within the functional's error, so it is taken as level with them, which narrows the chemical potentials' range or fixes them.", "At a charge of −1 the extra electrons spread widely from each of the search's usual starting structures that settled in PBEsol, whose conduction band lies too low. So four distorted starting structures were relaxed again at a k-point where that band lies 0.40 eV higher. None gave a settled structure with those electrons localised in the gap. A DX centre isn't ruled out.", "The remaining notes are on the crystal's structure and ground state.", "At its size, the gap in r²SCAN is typically 20 to 40% too narrow, by our tests, and can be under half the real one."], "on_the_method": {"known_error": "Twenty donors' levels were 0.15 eV from measured ones on average, but the seven deeper than 0.1 eV were 0.4 off and the worst 1.4; formation energies were 0.5 eV off for Schottky and Frenkel pairs, nearly all in halides, and a like calculation of neutral oxygen vacancies was 0.8 eV off."}}, "run_times": {"this_property": ["Our DFT code, r²SCAN single point (28 atoms, 18 k-points): 19 s on 4 vCPUs (Intel Xeon).", "Our DFT code, HSE06 single point with band energies (28 atoms, 24 k-points, bands at 4 k-points): 5.4 min on 32 vCPUs (Intel Xeon).", "Our DFT code, r²SCAN single point with band energies (28 atoms, 32 k-points, bands at 4 k-points): 17 s on 16 vCPUs (Intel Xeon).", "Our DFT code, r²SCAN DFPT Γ-point phonons, permittivity and Born charges with their ground state (28 atoms, 36 k-points, 144-point k-mesh for the density and further k-points of its own for the field's response): 10 min on 16 vCPUs (Intel Xeon).", "pydefect, finite-size charge corrections, 11 runs: 2 to 3 s each on 4 vCPUs (AMD EPYC), summing to 29 s.", "Its runs, timed or not, include those on the perfect crystal, and any on an element, but not those behind its hull of competing phases."]}}